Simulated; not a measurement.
{"formula": "Tl3Th2PuTe6", "space_group": "C2/m", "property": "Bader charges", "method": {"name": "r²SCAN+rVV10, with Bader's analysis of the density", "program": "our DFT code", "known_error": "In our tests on over 100 crystals, our DFT code's and VASP's mean charges of an element differed by 0.01 e in the median, and by about 0.3 e at most, in perchlorates, where our DFT code's match a calculation with all the electrons."}, "notes": ["A Bader charge is not an oxidation state: in a salt it's usually smaller, and in an alloy it also counts how the atoms share the space.", "Our own script averages the atoms' charges, and gives any maximum of the density on a bond between two like atoms of a non-metal or metalloid to those atoms.", "Electrons between the atoms, as in an electride, count as an atom's unless the density has a maximum there.", "The values leave out spin–orbit coupling.", "The remaining notes are on the crystal's structure and ground state.", "A partly filled 5f shell has several states in r²SCAN, and a calculation can end in one that is up to 0.1 eV per atom above the lowest, with another gap and another ranking of the magnetic orders. In our tests, r²SCAN's volumes for metals with moments on plutonium ran from 6% too small to 10% too large.", "The ground state's moments on plutonium are the spins alone, without the orbital moments that spin–orbit coupling brings. The real moments on plutonium, and their order, may be quite different, and in many such metals they vanish.", "DFT can miss strong correlation in the 5f bands of plutonium, so the real states at the Fermi level may be quite different.", "r²SCAN+rVV10 can give a metal moments that are too large, or that the real one lacks, and can choose the wrong order."], "caution": "The crystal's structure or ground state is in some doubt; see the notes after the results.", "structure": {"cell": {"a": 7.711, "b": 13.375, "c": 8.658, "beta": 107.31}, "sites": [["Tl", "2a", 0, 0, 0], ["Tl", "4g", 0, 0.3354, 0], ["Th", "4h", 0, 0.1676, 0.5], ["Pu", "2d", 0, 0.5, 0.5], ["Te", "4i", 0.2365, 0, 0.7229], ["Te", "8j", 0.2442, 0.3316, 0.726]], "relaxed_in": "r²SCAN+rVV10", "starting_structure": "a calculated one from the Alexandria database"}, "values": {"mean_charges_e": {"Tl": 0.49, "Th": 1.89, "Pu": 1.37, "Te": -1.1}, "mean_basin_volumes_Å3": {"Tl": 32.0, "Th": 25.3, "Pu": 24.7, "Te": 42.5}}, "ground_state": {"method": "r²SCAN+rVV10", "program": "our DFT code", "energy_above_hull_meV_per_atom": 64, "magnetic_order": "ferromagnetic", "kind_of_order_is_decided_in_this_method": false}, "notes_on_the_results": {"notes": ["The remaining notes are on the crystal's structure and ground state.", "The magnetic order is undecided, since the lowest states are too close to rank with confidence.", "Spin–orbit coupling takes the ground state's density of states at the Fermi level from 0.43 to 0.59 per eV per atom. So large a change may come from a sharp peak, and is then unreliable."]}, "run_times": {"this_property": ["Our DFT code, r²SCAN+rVV10 single point with Bader charges (12 atoms, 245 k-points, spin-polarised): 4.0 min on 16 vCPUs (Intel Xeon)."]}}